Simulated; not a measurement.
{"formula": "CaCdCl4", "space_group": "P2/m", "property": "Bader charges", "method": {"name": "r²SCAN+rVV10, with Bader's analysis of the density", "program": "our DFT code", "known_error": "In our tests on over 100 crystals, our DFT code's and VASP's mean charges of an element differed by 0.01 e in the median, and by about 0.3 e at most, in perchlorates, where our DFT code's match a calculation with all the electrons."}, "notes": ["Sites are numbered by element in the order of the structure's list, and are given only where an element's atoms differ by 0.05 e or more.", "A Bader charge is not an oxidation state: in a salt it's usually smaller, and in an alloy it also counts how the atoms share the space.", "Our own script averages the atoms' charges, and gives any maximum of the density on a bond between two like atoms of a non-metal or metalloid to those atoms.", "The remaining notes are on the crystal's structure and ground state.", "The gap of a halide in r²SCAN+rVV10 is typically 25 to 35% too narrow, by our tests."], "caution": "The crystal's structure or ground state is in some doubt; see the notes after the results.", "structure": {"cell": {"a": 6.812, "b": 3.946, "c": 5.82, "beta": 89.8}, "sites": [["Ca", "1a", 0, 0, 0], ["Cd", "1e", 0.5, 0.5, 0], ["Cl", "2m", 0.3428, 0, 0.2439], ["Cl", "2n", 0.1753, 0.5, 0.7513]], "relaxed_in": "r²SCAN+rVV10", "starting_structure": "a calculated one from the Alexandria database"}, "values": {"mean_charges_e": {"Ca": 1.59, "Cd": 1.22, "Cl": -0.7}, "charges_of_unlike_sites_e": {"Cl1": -0.67, "Cl2": -0.73}, "mean_basin_volumes_Å3": {"Ca": 13.0, "Cd": 16.1, "Cl": 31.6}}, "ground_state": {"method": "r²SCAN+rVV10", "program": "our DFT code", "energy_above_hull_meV_per_atom": 29, "magnetic_order": "none"}, "notes_on_the_results": {"notes": ["The remaining notes are on the crystal's structure and ground state.", "The crystal's relaxation moved far from the starting structure."]}, "run_times": {"this_property": ["Our DFT code, r²SCAN+rVV10 single point with Bader charges (6 atoms, 240 k-points): 16 s on 4 vCPUs (Intel Xeon)."]}}